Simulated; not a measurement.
{"formula": "Ni2ZnP", "space_group": "Pnma", "property": "relaxed structure and formation energy", "method": {"name": "r²SCAN", "program": "dft", "known_error": "On compounds other than oxides and halides in our tests, it missed measured formation enthalpies by 0.06 eV per atom and volumes by 1.6% on average. Its competing phases and elements may have used any of our builds. Put on one zero, their energies agreed within 0.13 meV per atom in nine of ten, but about one magnetic run in fifty ended in another state."}, "notes": ["A learned potential took the relaxation's first steps, and DFT finished it. No distortion of lower symmetry was looked for, except any that an order of spins or orbitals brings, so the crystal may be unstable against one.", "The hull is built from a list of measured and predicted phases of these elements, in the same method. Most of those were relaxed by a learned potential and then loosely by DFT, which in a few left the potential's cell as it was.", "In our tests the cohesive energies of 22 transition metals missed by 0.4 eV per atom on average, and a compound carries its elements' errors in proportion.", "The states at the Fermi level are averaged over about 0.1 eV.", "The formation energy is relative to ferromagnetic fcc Ni, hcp Zn and black P (measured enthalpies usually start from red P or else from white P, which lies higher).", "Our list of phases has no other structure of this formula, so none was compared."], "structure": {"cell": {"a": 5.739, "b": 6.275, "c": 5.3}, "sites": [["Ni", "8d", 0.2004, 0.0499, 0.0818], ["Zn", "4c", 0.0121, 0.25, 0.6654], ["P", "4c", 0.3707, 0.25, 0.3759]], "relaxed_in": "r²SCAN", "before_relaxation": {"source": "a calculated one from the Alexandria database", "space_group": "Pnma", "cell": {"a": 5.847, "b": 6.339, "c": 5.316}, "sites": [["Ni", "8d", 0.1991, 0.0491, 0.0812], ["Zn", "4c", 0.013, 0.25, 0.6614], ["P", "4c", 0.3725, 0.25, 0.3732]]}}, "values": {"formation_energy_eV_per_atom": -0.389, "energy_above_hull_meV_per_atom": 30, "cohesive_energy_eV_per_atom": 3.93, "band_gap_eV": 0.0, "states_at_fermi_level_per_eV_per_atom": 0.26, "unenhanced_sommerfeld_coefficient_mJ_per_K2_per_mol_of_atoms": 0.61, "density_g_per_cm3": 7.44, "volume_Å3_per_atom": 11.93, "magnetic_order": "none", "dimensions_of_bonding": 3, "is_polar": false, "nearest_neighbours_Å": {"Ni–P": 2.21, "Ni–Zn": 2.54}, "neighbours": {"Ni": "3 P (1 at 2.21, 1 at 2.23 and 1 at 2.28 Å), 4 Ni (1 at 2.51, 1 at 2.54 and 2 at 2.78 Å) and 4 Zn at 2.54 to 2.76 Å", "Zn": "8 Ni at 2.54 to 2.76 Å, 3 P (1 at 2.56, 1 at 2.57 and 1 at 2.98 Å) and 2 Zn at 3.01 Å [2 more P at 3.40 Å]", "P": "6 Ni (2 at 2.21, 2 at 2.23 and 2 at 2.28 Å) and 3 Zn (1 at 2.56, 1 at 2.57 and 1 at 2.98 Å)"}, "lowest_mixture_of_other_formulas": [{"formula": "Ni2P", "space_group": "Fm-3m", "share_of_atoms": 0.658, "formation_energy_eV_per_atom": -0.524, "structure_is_from": "Alexandria"}, {"formula": "Ni16Zn53", "space_group": "Cmce", "share_of_atoms": 0.265, "formation_energy_eV_per_atom": -0.201, "structure_is_from": "the Materials Project"}, {"formula": "Zn3P2", "space_group": "P4_2/nmc", "share_of_atoms": 0.077, "formation_energy_eV_per_atom": -0.277, "structure_is_from": "the Materials Project"}], "energy_above_that_mixture_meV_per_atom": 30}, "notes_on_the_results": {"notes": ["Through its 3 P, Ni shares edges with 2 Ni and 1 Zn, and corners with 11 Ni (Ni–P–Ni 78 to 138°) and 7 Zn. Through its 3 P, Zn shares edges with 2 Ni, and corners with 14 Ni and 6 Zn (Zn–P–Zn 72 to 146°).", "The Ni₂P in the mixture lies 33 meV per atom below a measured form, which is in space group P-62m (COD 1537576).", "The relaxed crystal is itself among the listed phases, one built by analogy with a form of MgNi₂P.", "No lower state came from starting with parallel spins.", "It has no gap, as the valence and conduction bands overlap, by at least 0.68 eV."]}, "run_times": {"relaxation_and_ground_state": ["The learned potential PET-OMat, first guess at the structure, which DFT may not use (16 atoms): 7 s on 4 vCPUs (AMD EPYC).", "r²SCAN single point, 4 runs (16 atoms): from 17 s (48 k-points, spin-polarised) to 33 s (160 k-points, spin-polarised, light settings) on 4 vCPUs (AMD EPYC), summing to 91 s.", "r²SCAN single point (16 atoms, 490 k-points): 11 s on 16 vCPUs (AMD EPYC).", "r²SCAN relaxation (16 atoms, 200 k-points, 6 steps): 14 s on 16 vCPUs (AMD EPYC).", "r²SCAN single point with band energies, 3 runs (16 atoms, 240 k-points): from 8 s (bands at 26 k-points) to 33 s (bands at 661 k-points) on 16 vCPUs (AMD EPYC), summing to 61 s.", "r²SCAN single point with band energies (16 atoms, 240 k-points, bands at 22 k-points): 23 s on 4 vCPUs (AMD EPYC).", "Together these used 31 vCPU-minutes."]}}